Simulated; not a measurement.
{"material": "amorphous C₉₁H₉ at 2.375 g/cm³", "nominal_atomic_percent": {"C": 91.0, "H": 9.0}, "how_its_cells_were_made": "Learned potentials (NEPs) cooled 6 melts of about 110 atoms (starting temperature 4000 K) at 140 to 560 K/ps, at the stated density. Of several coolings of each, the amorphous one of lowest energy was annealed by the learned potential PET-MAD. The amorphous ones were 4 from NEP89. VASP, in r²SCAN+rVV10 without spin, then relaxed each glass's atoms at 0 K. Springs hindered gas molecules from forming while it was hot. The density is an input. So fast a quench leaves far more dangling bonds than a real film has, and the composition may really crystallise or unmix.", "cell": "Number 1 of 4. One cell's values scatter about the glass's.", "atoms_in_the_cell": {"C": 99, "H": 10}, "structure": {"method": "A learned potential's quench, last relaxed in r²SCAN+rVV10 by our DFT code.", "cubic_cell_side_angstrom": 9.429, "positions_angstrom": {"C": [[0.96, 5.96, 7.7], [7.05, 4.12, 2.19], [0.4, 3.83, 4.07], [0.38, 7.36, 2.97], [3.12, 0.29, 7.9], [5.49, 8.2, 2.48], [0.08, 1.77, 0.83], [8.78, 4.34, 6.83], [8.62, 7.5, 3.61], [5.78, 0.55, 6.01], [3.54, 1.51, 7.56], [9.11, 1.18, 5.42], [0.6, 4.61, 7.43], [8.76, 1.62, 4.11], [8.14, 0.48, 3.48], [8.88, 2.87, 3.55], [8.16, 6.71, 6.93], [7.14, 5.17, 5.18], [6.18, 3.71, 3.33], [5.21, 8.68, 6.05], [7.62, 5.59, 2.07], [3.43, 0.29, 2.68], [3.87, 4.36, 6.82], [6.4, 2.87, 8.02], [2.67, 8.44, 2.83], [6.31, 1.4, 8.31], [7.65, 8.81, 1.42], [1.88, 8.03, 8.15], [6.62, 3.89, 4.69], [7.05, 3.52, 9.18], [4.97, 4.09, 0.86], [1.4, 8.31, 4.88], [9.34, 6.93, 7.6], [6.4, 3.91, 0.87], [8.54, 9.36, 5.61], [5.78, 7.64, 6.75], [7.48, 6.73, 3.18], [2.78, 1.19, 1.6], [0.73, 3.05, 0.83], [3.31, 5.2, 4.28], [8.52, 2.99, 6.7], [2.77, 8.87, 9.13], [4.32, 3.21, 1.78], [3.73, 4.24, 8.22], [4.67, 4.82, 9.06], [8.3, 8.79, 4.27], [3.08, 2.54, 1.41], [7.71, 9.18, 6.72], [2.16, 3.19, 0.45], [3.37, 7.31, 3.04], [0.65, 6.2, 2.1], [1.87, 5.54, 2.33], [2.85, 2.04, 6.33], [6.77, 6.5, 1.21], [5.25, 0.59, 1.03], [5.59, 1.7, 5.11], [2.86, 0.94, 5.21], [7.94, 0.53, 2.1], [6.39, 6.69, 9.31], [8.34, 1.79, 1.52], [7.19, 7.86, 7.19], [3.56, 1.05, 4.02], [6.83, 7.71, 2.07], [5.31, 6.44, 4.16], [0.41, 8.12, 8.22], [8.27, 3.15, 2.19], [2.14, 9.19, 5.68], [2.12, 6.58, 8.04], [2.83, 5.98, 3.19], [6.42, 2.76, 5.48], [5.77, 0.86, 9.37], [7.08, 7.83, 8.72], [5.08, 2.87, 3.02], [5.22, 6.38, 7.21], [4.37, 5.76, 4.98], [7.16, 2.47, 6.71], [1.47, 3.57, 7.66], [7.92, 5.41, 6.32], [2.77, 4.0, 4.75], [9.07, 5.35, 1.68], [0.14, 2.1, 6.44], [2.0, 0.38, 0.6], [3.29, 3.44, 5.91], [9.31, 3.96, 1.44], [4.8, 9.34, 2.09], [4.76, 7.29, 3.2], [6.64, 6.25, 4.3], [0.67, 0.57, 0.33], [5.5, 5.89, 8.52], [1.4, 8.21, 3.52], [7.92, 8.66, 0.04], [1.63, 3.34, 4.18], [1.41, 2.42, 6.85], [4.5, 5.53, 6.34], [2.52, 3.67, 8.67], [2.33, 8.96, 7.03], [9.25, 9.04, 9.03], [4.71, 1.91, 4.01], [6.88, 0.95, 7.04]], "H": [[4.12, 2.12, 8.21], [3.08, 6.19, 8.27], [0.15, 4.87, 4.22], [8.12, 3.47, 9.19], [4.26, 8.52, 5.58], [1.86, 4.48, 2.16], [0.75, 7.63, 5.42], [1.74, 2.3, 3.93], [5.47, 3.31, 7.73], [3.57, 8.3, 0.17]]}}, "density": {"method": "It's an input.", "g_per_cm3": 2.38}, "pressure": {"method": "The static pressure at that density, in r²SCAN+rVV10 by our DFT code.", "known_error": "It was within 1.5 GPa of VASP's in 19 films. It depends on the quench, and isn't a prediction of a deposited film's stress.", "gpa": 8.4}, "thermal_conductivity": {"method": "Calculated by the harmonic theory of Allen and Feldman, in r²SCAN+rVV10 without spin, by our plane-wave PAW DFT code. That relaxed the cell's atoms again at its volume, to 0.003 eV/Å, and found its force constants by perturbation theory, at 500 eV and the k-point (¼, ¼, ¼). They were interpolated to 4×4×4 wavevectors. The long-ranged forces of the Born charges are left out in this cell, where the filled and empty levels at that k-point, which may be a defect's, lie within 0.5 eV, and the levels there are smeared by 0.05 eV. A mode's diffusivity sums its couplings to the others by the heat flux, and we gave that sum's delta function a Gaussian's standard deviation of 2.6 meV, which is four spacings of the lower half of the modes. The modes have Bose–Einstein statistics, and the structure is frozen at every temperature. Anharmonicity, the long free paths of sound waves, any electrons' heat and a film's interfaces are left out.", "known_error": "It failed its check, and can read far too low. For 17 films of silicon nitride, silicon and carbon at room temperature, it gave a median 0.7 of the measured value, and 0.4 to 1.0 for eight in ten. It told them apart no better than one constant does. Hydrogenated silicon came out at a third of the measured value, and a bulk diamond-like carbon at under a tenth. Three carbon films read 0.8 to 1.5 at room temperature, and 0.4 to 0.9 at 100 K.", "cautions": ["Some of these results are doubtful; see the notes after them."], "at_300_k_w_per_m_k": 1.81, "along_x_y_and_z_at_300_k_w_per_m_k": [1.65, 2.07, 1.7], "by_temperature_w_per_m_k": {"100 K": 0.438, "150 K": 0.807, "200 K": 1.18, "250 K": 1.51, "300 K": 1.81, "400 K": 2.25, "500 K": 2.56, "600 K": 2.77}, "notes_on_the_results": {"cautions": ["In this cell, halving or doubling the Gaussian changes the value at 100 K by 20%."]}}, "notes_on_the_results": {"remarks": ["2 of the 6 melts ended with crystallites or stacked layers, and are left out."]}, "run_times": ["r²SCAN+rVV10 relaxation, perturbation theory and Allen–Feldman sums in our DFT code (109 atoms): 427 s on 16 vCPUs (AMD EPYC)."]}